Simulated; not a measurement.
{"formula": "YBO3", "space_group": "P-1", "property": "relaxed structure and formation energy", "method": {"name": "r²SCAN", "program": "dft", "known_error": "On oxides and halides in our tests, it missed measured formation enthalpies by 0.07 eV per atom and volumes by 1% on average. Its competing phases and elements may have used any of our builds. Put on one zero, their energies agreed within 0.13 meV per atom in nine of ten, but about one magnetic run in fifty ended in another state."}, "notes": ["A learned potential took the relaxation's first steps, and DFT finished it. No distortion of lower symmetry was looked for, except any that an order of spins or orbitals brings, so the crystal may be unstable against one.", "The hull is built from a list of measured and predicted phases of these elements, in the same method. Most of those were relaxed by a learned potential and then loosely by DFT, which in a few left the potential's cell as it was.", "In our tests the cohesive energies of 22 transition metals missed by 0.4 eV per atom on average, and a compound carries its elements' errors in proportion.", "A label such as Y1 counts that element's sites, in the structure's order.", "The formation energy is relative to hcp Y (ferromagnetic in r²SCAN, unlike the real metal; the moments lower that metal by about 40 meV per Y atom), α-rhombohedral B and O₂ molecules.", "The gap in r²SCAN is typically 20 to 30% too narrow, by our tests."], "values": {"formation_energy_eV_per_atom": -3.354, "energy_above_hull_meV_per_atom": 23, "cohesive_energy_eV_per_atom": 7.12, "band_gap_eV": 6.0, "gap_is_direct": false, "least_direct_gap_eV": 6.19, "density_g_per_cm3": 4.41, "volume_Å3_per_atom": 11.13, "magnetic_order": "none", "dimensions_of_bonding": 3, "is_polar": false, "nearest_neighbours_Å": {"B–O": 1.35, "Y–O": 2.21}, "neighbours": {"Y1": "8 O at 2.21 to 2.57 Å [1 more O at 3.27 Å]", "Y2": "8 O at 2.21 to 2.58 Å", "B1 and B2": "3 O at 1.35 to 1.40 Å", "O1": "1 B at 1.35 Å and 2 Y at 2.21 and 2.32 Å", "O2, O3, O4 and O5": "1 B at 1.38 to 1.40 Å and 3 Y at 2.31 to 2.58 Å", "O6": "1 B at 1.35 Å and 2 Y at 2.21 and 2.57 Å"}, "shortest_distances_of_other_pairs_Å": {"Y–B": 2.74, "Y–Y": 3.7}, "lowest_mixture_of_other_formulas": [{"formula": "Y2B4O9", "space_group": "P-1", "share_of_atoms": 0.75, "formation_energy_eV_per_atom": -3.103, "structure_is_by_analogy": true}, {"formula": "Y2O3", "space_group": "Ia-3", "share_of_atoms": 0.25, "formation_energy_eV_per_atom": -3.871, "structure_is_from": "the Materials Project"}], "energy_above_that_mixture_meV_per_atom": -59}, "measured": ["Measured on YBO3 (Cmcm): volume 10.89 Å³/atom (diffraction)."], "structure": {"cell": {"a": 6.132, "b": 6.361, "c": 6.36, "alpha": 92.44, "beta": 107.81, "gamma": 107.58}, "sites": [["Y", "2i", 0.0507, 0.2699, 0.3399], ["Y", "2i", 0.4412, 0.8182, 0.2215], ["B", "2i", 0.0213, 0.2388, 0.785], ["B", "2i", 0.4828, 0.2788, 0.2664], ["O", "2i", 0.0392, 0.775, 0.027], ["O", "2i", 0.0897, 0.6446, 0.3699], ["O", "2i", 0.1531, 0.1255, 0.7179], ["O", "2i", 0.3693, 0.1282, 0.3852], ["O", "2i", 0.3832, 0.7957, 0.8396], ["O", "2i", 0.4391, 0.474, 0.2573]], "relaxed_in": "r²SCAN", "before_relaxation": {"source": "a guess, made by putting other elements into another crystal's structure, and relaxing or resizing it with learned potentials", "space_group": "P-1", "cell": {"a": 6.137, "b": 6.348, "c": 6.363, "alpha": 92.61, "beta": 107.25, "gamma": 106.98}, "sites": [["Y", "2i", 0.0461, 0.268, 0.3346], ["Y", "2i", 0.4429, 0.818, 0.2226], ["B", "2i", 0.0183, 0.2382, 0.7819], ["B", "2i", 0.4775, 0.2768, 0.2643], ["O", "2i", 0.0462, 0.7778, 0.032], ["O", "2i", 0.0901, 0.6444, 0.3725], ["O", "2i", 0.1537, 0.126, 0.7173], ["O", "2i", 0.3679, 0.1278, 0.3864], ["O", "2i", 0.386, 0.7968, 0.8407], ["O", "2i", 0.4253, 0.4686, 0.2507]]}}, "notes_on_the_results": {"notes": ["Through its 8 O, each Y shares edges with 6 Y and 2 B, and corners with 2 Y and 4 B. Through its 3 O, each B shares edges with 2 Y, and corners with 4 Y.", "The crystal lies 23 meV per atom above another structure of this formula, one from the Materials Project in space group Cmcm. That structure has a formation energy of −3.377 eV per atom and 10.9 Å³ per atom, and is listed with 30 atoms in its primitive cell. On its own mesh of k-points, that structure's gap is 5.9 eV in r²SCAN.", "The relaxed crystal is itself among the listed phases, one built by analogy with a form of DyBO₃.", "No moments survive from a start with parallel spins.", "The band gap is indirect, from Γ to the zone-boundary point k = (0.5, 0, −0.5). The least direct gap lies at Γ. Here k is in the reciprocal axes of the conventional cell."]}, "run_times": {"relaxation_and_ground_state": ["The learned potential PET-MAD, first guess at the structure, which DFT may not use (20 atoms): 14 s on 4 vCPUs (AMD EPYC).", "r²SCAN single point, 2 runs (20 atoms): 7 s (48 k-points, spin-polarised) and 11 s (180 k-points) on 16 vCPUs (AMD EPYC).", "r²SCAN relaxation (20 atoms, 48 k-points, 6 steps): 11 s on 16 vCPUs (AMD EPYC).", "r²SCAN single point with band energies, 3 runs (20 atoms, 48 k-points): from 6 s (bands at 54 k-points) to 11 s (bands at 180 k-points) on 16 vCPUs (AMD EPYC), summing to 24 s.", "Together these used 15 vCPU-minutes."]}}